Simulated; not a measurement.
{"series": "XPS lines: Br on the dangling bonds in a stack of HfO₂/SiO₂ on Si₀.₇₅Ge₀.₂₅(001)", "what_changes": "the site. The atom with the hole differs too, as each member says", "about": "These values are gathered from the members' own records, and the series may have further members that aren't given here. A pair of members is compared in the methods that have both. The methods disagree on it if two put it in opposite orders, each by more than any stated margin, and it's otherwise too close to tell if one is within that margin. Signs are counted likewise. A percentage is null where the mean size is within the margin. Agreement between methods doesn't show that they're right.", "quantities": [{"quantity": "the added atom's Br 3d₅/₂ binding energy from the valence edge of Si₀.₇₅Ge₀.₂₅, in eV, with the defect in charge 0", "methods_and_checks": ["XPS binding energies by ΔSCF in VASP 6.6.1, with plane waves to 420 eV and PAW potentials, in the screened hybrid HSE06, the meta-GGA r²SCAN and the GGA PBEsol, each self-consistent. A binding energy is the total energy with one core electron taken from one atom, less the ground state's, with the atoms held. The valence electrons relax about the hole. The hole is spherical and has no spin, and the other core electrons are frozen, so there are no multiplets, spin–orbit splittings, satellites or widths. The structures were relaxed beforehand in our DFT code's HSE06. The runs have the one k-point (¼, ¼, ¼). The electron leaves the cell, and the hole's periodic images are removed by this study's own solution of Komsa and Pasquarello's model, with the layers' calculated optical permittivities. That leaves a lone hole at its nearest interface, with the thick layer on each side going on for ever, and with any layer of under 8.5 Å between them as it is. No layer has free carriers. The defect has the lowest form that a search found near its site, from starts that were built by rule or proposed by learned potentials. It's named as it was built, and its bonds show what it became. Only a few of the added and near atoms have a hole. Most near ones were picked for a bond to an added atom or for the largest change of their potential in our DFT code, so they aren't typical. Each charge has the spin that a search for lower electronic states found in our DFT code, and keeps it with the hole. Of the charges that stayed at the defect, those given are up to three that HSE06 has lowest as the Fermi level crosses the gap of Si₀.₇₅Ge₀.₂₅, with the one at its top, and the neutral one of a bare O vacancy. None under −4 was tried, and those over +4 only for some impurities and added protons. The defect's own images are removed by that model too, with static permittivities, and its cell is lined up with the clean stack at the far atoms. Each binding energy is calculated as a difference from the same line in a gas, and put on an absolute scale by the measured Br 3d₅/₂ at 77.19 eV in HBr (as given in Jolly and Perry, Lawrence Berkeley Laboratory report LBL-2565, 1974, on an old scale that is probably about 0.2 eV low). A shift uses no measured value. The valence edge of Si₀.₇₅Ge₀.₂₅ is its bulk's, at the layer's middle in the clean stack, in each functional's own bands, and a crystal's includes spin–orbit coupling. Its distance from this cell's last filled level is our DFT code's, with r²SCAN's for PBEsol. A measurement from the Fermi level is higher by that level's height over the edge. Against measurements, this study's HSE06 values (r²SCAN's at metals) were off on average by 0.32 eV (28.4%) in 55 shifts of atoms at interfaces or defects (with the right sign in 50 of the 51 of 0.3 eV or more), 0.33 eV (12.1%) in 16 shifts between layers (with the right sign in 16 of the 16 of 0.3 eV or more) and 0.42 eV (42% of a typical shift of 1 eV) in 38 lines counted from another element's or from a metal's Fermi level. Our marks are 25% with nine right signs in ten for each of the first two groups, and 0.5 eV for the third. By those, the first misses. Without GeO₂'s values, whose miss led us to change Ge's PAW file, the first group was 0.29 eV (26.6%) off, and the first misses. 49 more measured values have no calculated one. A measured peak's assignment to a bonding is itself often inferred, and some were measured on another shell, as Ga's and Ge's 3d. As a test of the frozen core, HSE06's shifts between gas molecules were set against all-electron ΔSCF in PySCF: Br 3d wasn't tested. Each value is one atom's, in one small model, and atoms of one bonding differ by a few tenths of an eV in a glass. The core is frozen but for the hole."], "members": [{"member": "a dangling bond on Si, backed by one Ge, one O and one Si, with Br (built at H102), 0.2 Å into the Si₀.₇₅Ge₀.₂₅ from interface 1: Br290, added, with bonds to one Si", "HSE06": 68.83, "r²SCAN": 69.08, "PBEsol": 69.22}, {"member": "a dangling bond on Si, backed by two Ge and one O, with Br (built at H114), 0.6 Å into the amorphous SiO₂ from interface 4: Br290, added, with bonds to one Si", "HSE06": 69.16, "r²SCAN": 69.43, "PBEsol": 69.51}], "agreement": {"margin": 0.1, "all methods": {"on_each_member's_sign": {"agree": 2, "disagree": 0}, "on_each_pair's_order": {"agree": 1, "disagree": 0}}, "r²SCAN against HSE06": {"on_each_member's_sign": {"agree": 2, "disagree": 0}, "on_each_pair's_order": {"agree": 1, "disagree": 0}, "mean_difference": 0.26, "mean_absolute_difference_as_percent_of_the_mean_size": 0.4, "mean_absolute_difference_in_changes_between_members_as_percent_of_their_mean_size": 6.1}, "PBEsol against HSE06": {"on_each_member's_sign": {"agree": 2, "disagree": 0}, "on_each_pair's_order": {"agree": 1, "disagree": 0}, "mean_difference": 0.37, "mean_absolute_difference_as_percent_of_the_mean_size": 0.5, "mean_absolute_difference_in_changes_between_members_as_percent_of_their_mean_size": 12.1}}}, {"quantity": "the change that the defect makes in an atom's O 1s binding energy, in eV, with the defect in charge 0", "methods_and_checks": ["XPS binding energies by ΔSCF in VASP 6.6.1, with plane waves to 420 eV and PAW potentials, in the screened hybrid HSE06, the meta-GGA r²SCAN and the GGA PBEsol, each self-consistent. A binding energy is the total energy with one core electron taken from one atom, less the ground state's, with the atoms held. The valence electrons relax about the hole. The hole is spherical and has no spin, and the other core electrons are frozen, so there are no multiplets, spin–orbit splittings, satellites or widths. The structures were relaxed beforehand in our DFT code's HSE06. The runs have the one k-point (¼, ¼, ¼). The electron leaves the cell, and the hole's periodic images are removed by this study's own solution of Komsa and Pasquarello's model, with the layers' calculated optical permittivities. That leaves a lone hole at its nearest interface, with the thick layer on each side going on for ever, and with any layer of under 8.5 Å between them as it is. No layer has free carriers. The defect has the lowest form that a search found near its site, from starts that were built by rule or proposed by learned potentials. It's named as it was built, and its bonds show what it became. Only a few of the added and near atoms have a hole. Most near ones were picked for a bond to an added atom or for the largest change of their potential in our DFT code, so they aren't typical. Each charge has the spin that a search for lower electronic states found in our DFT code, and keeps it with the hole. Of the charges that stayed at the defect, those given are up to three that HSE06 has lowest as the Fermi level crosses the gap of Si₀.₇₅Ge₀.₂₅, with the one at its top, and the neutral one of a bare O vacancy. None under −4 was tried, and those over +4 only for some impurities and added protons. The defect's own images are removed by that model too, with static permittivities, and its cell is lined up with the clean stack at the far atoms. Each binding energy is calculated as a difference from the same line in a gas, and put on an absolute scale by the measured O 1s at 539.9 eV in H₂O (as given in Huang, J. Chem. Theory Comput., 20, 7990, 2024). A shift uses no measured value. The valence edge of Si₀.₇₅Ge₀.₂₅ is its bulk's, at the layer's middle in the clean stack, in each functional's own bands, and a crystal's includes spin–orbit coupling. Its distance from this cell's last filled level is our DFT code's, with r²SCAN's for PBEsol. A measurement from the Fermi level is higher by that level's height over the edge. Against measurements, this study's HSE06 values (r²SCAN's at metals) were off on average by 0.32 eV (28.4%) in 55 shifts of atoms at interfaces or defects (with the right sign in 50 of the 51 of 0.3 eV or more), 0.33 eV (12.1%) in 16 shifts between layers (with the right sign in 16 of the 16 of 0.3 eV or more) and 0.42 eV (42% of a typical shift of 1 eV) in 38 lines counted from another element's or from a metal's Fermi level. Our marks are 25% with nine right signs in ten for each of the first two groups, and 0.5 eV for the third. By those, the first misses. Without GeO₂'s values, whose miss led us to change Ge's PAW file, the first group was 0.29 eV (26.6%) off, and the first misses. 49 more measured values have no calculated one. A measured peak's assignment to a bonding is itself often inferred, and some were measured on another shell, as Ga's and Ge's 3d. Of the shifts in the first two groups, O's 12 were 0.50 eV (32.1%) off. As a test of the frozen core, HSE06's shifts between gas molecules were set against all-electron ΔSCF in PySCF: O 1s was, on average over 15 shifts, 0.02 eV (1%) off. Each value is one atom's, in one small model, and atoms of one bonding differ by a few tenths of an eV in a glass. The core is frozen but for the hole."], "members": [{"member": "a dangling bond on Si, backed by one Ge, one O and one Si, with Br (built at H102), 0.2 Å into the Si₀.₇₅Ge₀.₂₅ from interface 1: O97, 2.4 Å from the defect's centre, with bonds to two Si", "HSE06": 0.17, "r²SCAN": 0.16, "PBEsol": 0.14}, {"member": "a dangling bond on Si, backed by two Ge and one O, with Br (built at H114), 0.6 Å into the amorphous SiO₂ from interface 4: O110, 2.2 Å from the defect's centre, with bonds to two Si", "HSE06": 0.06, "r²SCAN": 0.07, "PBEsol": 0.05}], "agreement": {"margin": 0.1, "all methods": {"on_each_member's_sign": {"agree": 1, "disagree": 0, "too_close_to_tell": 1}, "on_each_pair's_order": {"agree": 0, "disagree": 0, "too_close_to_tell": 1}}, "r²SCAN against HSE06": {"on_each_member's_sign": {"agree": 1, "disagree": 0, "too_close_to_tell": 1}, "on_each_pair's_order": {"agree": 0, "disagree": 0, "too_close_to_tell": 1}, "mean_difference": 0.0, "mean_absolute_difference_as_percent_of_the_mean_size": 8.7, "mean_absolute_difference_in_changes_between_members_as_percent_of_their_mean_size": 18.2}, "PBEsol against HSE06": {"on_each_member's_sign": {"agree": 1, "disagree": 0, "too_close_to_tell": 1}, "on_each_pair's_order": {"agree": 0, "disagree": 0, "too_close_to_tell": 1}, "mean_difference": -0.02, "mean_absolute_difference_as_percent_of_the_mean_size": 17.4, "mean_absolute_difference_in_changes_between_members_as_percent_of_their_mean_size": 18.2}}}, {"quantity": "the change that the defect makes in an atom's Si 2p binding energy, in eV, with the defect in charge 0", "methods_and_checks": ["XPS binding energies by ΔSCF in VASP 6.6.1, with plane waves to 420 eV and PAW potentials, in the screened hybrid HSE06, the meta-GGA r²SCAN and the GGA PBEsol, each self-consistent. A binding energy is the total energy with one core electron taken from one atom, less the ground state's, with the atoms held. The valence electrons relax about the hole. The hole is spherical and has no spin, and the other core electrons are frozen, so there are no multiplets, spin–orbit splittings, satellites or widths. The structures were relaxed beforehand in our DFT code's HSE06. The runs have the one k-point (¼, ¼, ¼). The electron leaves the cell, and the hole's periodic images are removed by this study's own solution of Komsa and Pasquarello's model, with the layers' calculated optical permittivities. That leaves a lone hole at its nearest interface, with the thick layer on each side going on for ever, and with any layer of under 8.5 Å between them as it is. No layer has free carriers. The defect has the lowest form that a search found near its site, from starts that were built by rule or proposed by learned potentials. It's named as it was built, and its bonds show what it became. Only a few of the added and near atoms have a hole. Most near ones were picked for a bond to an added atom or for the largest change of their potential in our DFT code, so they aren't typical. Each charge has the spin that a search for lower electronic states found in our DFT code, and keeps it with the hole. Of the charges that stayed at the defect, those given are up to three that HSE06 has lowest as the Fermi level crosses the gap of Si₀.₇₅Ge₀.₂₅, with the one at its top, and the neutral one of a bare O vacancy. None under −4 was tried, and those over +4 only for some impurities and added protons. The defect's own images are removed by that model too, with static permittivities, and its cell is lined up with the clean stack at the far atoms. Each binding energy is calculated as a difference from the same line in a gas, and put on an absolute scale by the measured Si 2p at 107.3 eV in SiH₄ (as given in Ozaki, arXiv:1607.05544, 2016). A shift uses no measured value. The valence edge of Si₀.₇₅Ge₀.₂₅ is its bulk's, at the layer's middle in the clean stack, in each functional's own bands, and a crystal's includes spin–orbit coupling. Its distance from this cell's last filled level is our DFT code's, with r²SCAN's for PBEsol. A measurement from the Fermi level is higher by that level's height over the edge. Against measurements, this study's HSE06 values (r²SCAN's at metals) were off on average by 0.32 eV (28.4%) in 55 shifts of atoms at interfaces or defects (with the right sign in 50 of the 51 of 0.3 eV or more), 0.33 eV (12.1%) in 16 shifts between layers (with the right sign in 16 of the 16 of 0.3 eV or more) and 0.42 eV (42% of a typical shift of 1 eV) in 38 lines counted from another element's or from a metal's Fermi level. Our marks are 25% with nine right signs in ten for each of the first two groups, and 0.5 eV for the third. By those, the first misses. Without GeO₂'s values, whose miss led us to change Ge's PAW file, the first group was 0.29 eV (26.6%) off, and the first misses. 49 more measured values have no calculated one. A measured peak's assignment to a bonding is itself often inferred, and some were measured on another shell, as Ga's and Ge's 3d. Of the shifts in the first two groups, Si's 36 were 0.20 eV (10.8%) off. As a test of the frozen core, HSE06's shifts between gas molecules were set against all-electron ΔSCF in PySCF: Si 2p was, on average over 5 shifts, 0.26 eV (12%) too large. Each value is one atom's, in one small model, and atoms of one bonding differ by a few tenths of an eV in a glass. The core is frozen but for the hole."], "members": [{"member": "a dangling bond on Si, backed by one Ge, one O and one Si, with Br (built at H102), 0.2 Å into the Si₀.₇₅Ge₀.₂₅ from interface 1: Si91, bonded to the added Br, with bonds to one Br, one Ge, one O and one Si", "HSE06": 0.64, "r²SCAN": 0.6, "PBEsol": 0.56}, {"member": "a dangling bond on Si, backed by two Ge and one O, with Br (built at H114), 0.6 Å into the amorphous SiO₂ from interface 4: Si4, bonded to the added Br, with bonds to two Ge, one Br and one O", "HSE06": 0.64, "r²SCAN": 0.61, "PBEsol": 0.56}], "agreement": {"margin": 0.1, "all methods": {"on_each_member's_sign": {"agree": 2, "disagree": 0}, "on_each_pair's_order": {"agree": 0, "disagree": 0, "too_close_to_tell": 1}}, "r²SCAN against HSE06": {"on_each_member's_sign": {"agree": 2, "disagree": 0}, "on_each_pair's_order": {"agree": 0, "disagree": 0, "too_close_to_tell": 1}, "mean_difference": -0.035, "mean_absolute_difference_as_percent_of_the_mean_size": 5.5, "mean_absolute_difference_in_changes_between_members_as_percent_of_their_mean_size": null}, "PBEsol against HSE06": {"on_each_member's_sign": {"agree": 2, "disagree": 0}, "on_each_pair's_order": {"agree": 0, "disagree": 0, "too_close_to_tell": 1}, "mean_difference": -0.08, "mean_absolute_difference_as_percent_of_the_mean_size": 12.5, "mean_absolute_difference_in_changes_between_members_as_percent_of_their_mean_size": null}}}]}